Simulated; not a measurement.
{"formula": "Sr3Sc4O9", "space_group": "R3", "property": "dielectric response", "method": {"name": "r²SCAN perturbation theory, at 0 K", "program": "dft", "known_error": "In our tests against measurements, in r²SCAN, electronic permittivities under 5, in transition metals' compounds, were typically 10% off (4 crystals), and static ones from 20 to 40 were 16% off (20, mostly measured at room temperature)."}, "notes": ["The indices and the reflectance, at normal incidence, hold well below the gap and above the vibrations, and the polarisability is by Clausius and Mossotti's relation. A single permittivity is a mean over directions, and the single index and the reflectance follow from the mean electronic permittivity. The principal indices are listed lowest first, and the birefringence is their spread.", "Tensors have x along a and y in the plane of a and b, and a Born tensor is that of the atom at its site's listed position, with a row for each direction of the field. An element's sites are numbered in the structure's order.", "The listed frequencies are harmonic, at Γ and transverse, with each degenerate set given once. Stability away from Γ wasn't calculated.", "The static permittivity is for a cell that keeps its shape, so it leaves out any part from a piezoelectric strain.", "The remaining notes are on the crystal's structure and ground state.", "The gap in r²SCAN is typically 20 to 30% too narrow, by our tests."], "values": {"static_permittivity": 31.8, "electronic_permittivity": 4.01, "ionic_permittivity": 27.7, "refractive_index": 2.0, "principal_refractive_indices": [1.987, 1.987, 2.032], "birefringence": 0.045, "reflectance_below_the_gap": 0.111, "electronic_polarisability_Å3_per_formula_unit": 26.2, "static_permittivity_tensor": [[18.0, 0, 0], [0, 18.0, 0], [0, 0, 59.3]], "electronic_permittivity_tensor": [[3.95, 0, 0], [0, 3.95, 0], [0, 0, 4.13]], "born_charges_e": [{"site": "Sr1", "mean": 2.47, "tensor": [[2.57, 0.03, 0], [-0.03, 2.57, 0], [0, 0, 2.28]]}, {"site": "Sr2", "mean": 2.47, "tensor": [[2.6, -0.03, 0], [0.03, 2.6, 0], [0, 0, 2.22]]}, {"site": "Sr3", "mean": 2.57, "tensor": [[2.66, -0.01, 0], [0.01, 2.66, 0], [0, 0, 2.4]]}, {"site": "Sc1", "mean": 4.09, "tensor": [[3.78, -0.18, 0], [0.18, 3.78, 0], [0, 0, 4.69]]}, {"site": "Sc2", "mean": 3.4, "tensor": [[3.23, -0.11, 0], [0.11, 3.23, 0], [0, 0, 3.74]]}, {"site": "Sc3", "mean": 3.37, "tensor": [[3.29, 0.12, 0], [-0.12, 3.29, 0], [0, 0, 3.51]]}, {"site": "Sc4", "mean": 4.08, "tensor": [[3.87, 0.18, 0], [-0.18, 3.87, 0], [0, 0, 4.5]]}, {"site": "O1", "mean": -2.45, "tensor": [[-2.76, -0.57, 0.48], [-0.57, -2.03, 0.45], [0.33, 0.42, -2.55]]}, {"site": "O2", "mean": -2.59, "tensor": [[-1.95, -0.01, -0.04], [0, -3.16, -0.67], [-0.04, -0.76, -2.64]]}, {"site": "O3", "mean": -2.45, "tensor": [[-2.75, 0.58, -0.48], [0.58, -2.02, 0.38], [-0.37, 0.38, -2.58]]}], "infrared_active_frequencies_cm-1": [41, 106, 115, 132, 155, 157, 180, 184, 204, 210, 228, 245, 264, 300, 301, 317, 346, 354, 367, 368, 389, 396, 461, 474, 499, 511, 521, 599, 673, 732], "permittivity_that_each_adds": [14.2, 2.75, 0.05, 0.04, 0.0, 0.81, 0.31, 0.57, 0.51, 0.01, 0.3, 0.03, 0.0, 2.98, 0.98, 0.38, 1.47, 0.27, 0.02, 0.41, 0.16, 0.07, 0.0, 0.91, 0.01, 0.19, 0.06, 0.2, 0.0, 0.0], "other_optical_frequencies_cm-1": [], "highest_polar_longitudinal_frequency_cm-1": 732}, "structure": {"cell": {"a": 5.671, "c": 23.6}, "sites": [["Sr", "3a", 0, 0, 0], ["Sr", "3a", 0, 0, 0.1686], ["Sr", "3a", 0, 0, 0.5774], ["Sc", "3a", 0, 0, 0.3029], ["Sc", "3a", 0, 0, 0.4276], ["Sc", "3a", 0, 0, 0.7415], ["Sc", "3a", 0, 0, 0.8669], ["O", "9b", 0.0127, 0.5733, 0.0294], ["O", "9b", 0.1068, 0.3347, 0.9182], ["O", "9b", 0.1151, 0.7735, 0.4763]], "relaxed_in": "r²SCAN", "starting_structure": "a calculated one from the Alexandria database"}, "ground_state": {"method": "r²SCAN", "program": "dft", "energy_above_hull_meV_per_atom": 39, "magnetic_order": "none"}, "notes_on_the_results": {"notes": ["Of the 27.7 that the ions add to the mean permittivity, 14.2 comes from the vibration at 41 cm⁻¹ (kinetic energy 78% Sr and 17% O), 2.98 from that at 300 cm⁻¹ (54% Sc and 44% O) and 2.75 from that at 106 cm⁻¹ (52% O, 37% Sr and 11% Sc). The polar vibrations' mean frequency, weighted by what each adds and taken over inverse squares, is 55 cm⁻¹.", "The lowest optical vibration's kinetic energy is 78% Sr and 17% O, and the highest one's 92% O."]}, "run_times": {"this_property": ["r²SCAN DFPT Γ-point phonons, permittivity and Born charges with their ground state (16 atoms, 49 k-points, 49-point k-mesh for the density and further k-points of its own for the field's response): 30 s on 16 vCPUs (AMD EPYC)."]}}